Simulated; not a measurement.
{"formula": "BaZn(SeO4)2", "space_group": "R-3", "property": "electronic permittivity and Born charges", "method": {"name": "HSE06 perturbation theory, with the ions held, on the structure from r²SCAN", "program": "dft", "known_error": "In our tests of HSE06 on 19 crystals without moments, the electronic permittivity was typically 2% from the measured one, and at worst 35% too low."}, "notes": ["The indices and the reflectance, at normal incidence, hold well below the gap and above the vibrations, and the polarisability is by Clausius and Mossotti's relation. A single permittivity is a mean over directions, and the single index and the reflectance follow from the mean electronic permittivity. The principal indices are listed lowest first, and the birefringence is their spread.", "Tensors have x along a and y in the plane of a and b, and a Born tensor is that of the atom at its site's listed position, with a row for each direction of the field. An element's sites are numbered in the structure's order.", "The structure's stability wasn't tested in HSE06.", "The remaining notes are on the crystal's structure and ground state.", "The gap in r²SCAN is typically 20 to 30% too narrow, by our tests."], "values": {"electronic_permittivity": 3.02, "refractive_index": 1.74, "principal_refractive_indices": [1.707, 1.753, 1.753], "birefringence": 0.046, "reflectance_below_the_gap": 0.073, "electronic_polarisability_Å3_per_formula_unit": 15.9, "electronic_permittivity_tensor": [[3.07, 0, 0], [0, 3.07, 0], [0, 0, 2.91]], "born_charges_e": [{"site": "Ba", "mean": 2.69, "tensor": [[2.79, 0.08, 0], [-0.08, 2.79, 0], [0, 0, 2.5]]}, {"site": "Zn", "mean": 2.68, "tensor": [[2.68, -0.52, 0], [0.52, 2.68, 0], [0, 0, 2.66]]}, {"site": "Se", "mean": 3.37, "tensor": [[3.41, 0.28, 0], [-0.28, 3.41, 0], [0, 0, 3.3]]}, {"site": "O1", "mean": -1.51, "tensor": [[-1.34, -0.04, 0], [0.04, -1.34, 0], [0, 0, -1.86]]}, {"site": "O2", "mean": -1.52, "tensor": [[-1.57, -0.41, -0.41], [-0.39, -1.63, -0.16], [-0.41, -0.19, -1.34]]}]}, "structure": {"cell": {"a": 5.031, "c": 22.607}, "sites": [["Ba", "3a", 0, 0, 0], ["Zn", "3b", 0, 0, 0.5], ["Se", "6c", 0, 0, 0.2415], ["O", "6c", 0, 0, 0.3146], ["O", "18f", 0.013, 0.3567, 0.8882]], "relaxed_in": "r²SCAN", "starting_structure": "a calculated one from the Alexandria database"}, "ground_state": {"method": "r²SCAN", "program": "dft", "energy_above_hull_meV_per_atom": 23, "magnetic_order": "none"}, "run_times": {"this_property": ["HSE06 single point (12 atoms, 25 k-points): 11 s on 16 vCPUs (Intel Xeon).", "HSE06 DFPT permittivity and Born charges with their ground state (12 atoms, 25 k-points, further k-points of its own for the field's response): 30 s on 16 vCPUs (Intel Xeon).", "Together these used 11 vCPU-minutes."]}}